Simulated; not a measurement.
{"formula": "Sr3P4O13", "space_group": "P-1", "property": "spin–orbit splittings at the band edges", "method": {"name": "r²SCAN with spin–orbit coupling", "program": "dft", "known_error": "In our tests on 11 semiconductors with no atom heavier than tellurium, r²SCAN's split-off energies were typically 5% under the measured ones (in Carrier and Wei, arXiv:cond-mat/0403409), while its gaps are usually too narrow, and its spin splittings have had only one test against measurement (Sakano et al., arXiv:1205.3005)."}, "notes": ["The bands, and so the gap, were made self-consistent with spin–orbit coupling, with no atom moved.", "The crystal has an inversion, which with time reversal keeps every level twofold, so no band's spins are split.", "The remaining notes are on the crystal's structure and ground state.", "The gap in r²SCAN is typically 20 to 30% too narrow, by our tests."], "structure": {"cell": {"a": 7.285, "b": 7.732, "c": 10.184, "alpha": 102.32, "beta": 103.46, "gamma": 94.49}, "sites": [["Sr", "2i", 0.2074, 0.2173, 0.1374], ["Sr", "2i", 0.2528, 0.0223, 0.7591], ["Sr", "2i", 0.2852, 0.7703, 0.376], ["P", "2i", 0.1365, 0.4612, 0.86], ["P", "2i", 0.1698, 0.1914, 0.4884], ["P", "2i", 0.3249, 0.8111, 0.0241], ["P", "2i", 0.361, 0.538, 0.6545], ["O", "2i", 0.0273, 0.1799, 0.5737], ["O", "2i", 0.0442, 0.4864, 0.2141], ["O", "2i", 0.095, 0.129, 0.3325], ["O", "2i", 0.1248, 0.2821, 0.8936], ["O", "2i", 0.1635, 0.9003, 0.9521], ["O", "2i", 0.2349, 0.6027, 1.002], ["O", "2i", 0.2395, 0.4049, 0.5157], ["O", "2i", 0.2935, 0.4669, 0.7743], ["O", "2i", 0.3163, 0.7202, 0.6418], ["O", "2i", 0.3464, 0.1065, 0.5433], ["O", "2i", 0.3772, 0.8851, 0.181], ["O", "2i", 0.4332, 0.4865, 0.3181], ["O", "2i", 0.4948, 0.808, 0.9633]], "relaxed_in": "r²SCAN", "starting_structure": "a measured one from the Crystallography Open Database"}, "values": {"r²SCAN_gap_without_the_coupling_eV": 6.14, "r²SCAN_gap_with_the_coupling_eV": 6.14, "valence_top_at": "Γ", "conduction_bottom_at": "Γ", "valence_spin_splitting_meV": 0, "valence_spin_splitting_coefficient_α_eV_Å": 0, "conduction_spin_splitting_meV": 0, "conduction_spin_splitting_coefficient_α_eV_Å": 0}, "ground_state": {"method": "r²SCAN", "program": "dft", "energy_above_hull_meV_per_atom": 0, "magnetic_order": "none"}, "notes_on_the_results": {"notes": ["Without the coupling, neither edge is a threefold level that lies clear of the other bands, so no split-off energy is given."]}, "run_times": {"this_property": ["r²SCAN+SOC single point with band energies (40 atoms, 24 k-points, with a search for the band edges over many further k-points): 49 s on 16 vCPUs (AMD EPYC)."]}}